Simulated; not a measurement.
{"formula": "Ba4CaCu2O6(CO3)", "space_group": "Amm2", "property": "vacancy", "of": {"defect": "Ba vacancy", "charge": 0}, "method": {"name": "r²SCAN supercell, relaxed in a fixed cell", "program": "dft", "known_error": "In 25 pure metals the vacancy's energy was 0.3 eV from the measured one on average and up to 1.1 eV off, and five vacancies other than O's in compounds with a gap were 0.2 to 1.1 eV too low; no alloy or metallic compound was checked, and of magnetic compounds only two oxides, whose O vacancies were 0.3 and 0.9 eV too high."}, "notes": ["Only the neutral defect was calculated, though in a crystal with a gap a charged one may cost less."], "caution": "Some of these results are doubtful; see the notes after them.", "structure": {"cell": {"a": 8.188, "b": 8.032, "c": 8.271}, "sites": [["Ba", "8f", 0.2333, 0.2479, 0], ["Ca", "2a", 0, 0, 0.254], ["Cu", "2a", 0, 0, 0.7512], ["Cu", "2b", 0.5, 0, 0.2672], ["C", "2b", 0.5, 0, 0.7776], ["O", "2a", 0, 0, 0.5295], ["O", "2a", 0, 0, 0.9748], ["O", "2b", 0.5, 0, 0.9342], ["O", "4c", 0.2812, 0, 0.2641], ["O", "4c", 0.3624, 0, 0.702], ["O", "4d", 0, 0.2253, 0.7513]], "relaxed_in": "r²SCAN", "starting_structure": "a calculated one from the Materials Project"}, "values": {"formation_energy_with_its_atom_put_in_its_element_eV": null, "element_as": null, "change_of_net_moment_muB": null}, "ground_state": {"method": "r²SCAN", "program": "dft", "energy_above_hull_meV_per_atom": 0, "magnetic_order": "none"}, "notes_on_the_results": {"notes": ["Its energy isn't settled. Of the 35 atoms over 5.1 Å away, it moves 4 by more than the 0.5 Å that is allowed. The largest such move is O's 0.85 Å, so the supercell may be too small for it, or the crystal unstable. The electrons or holes that it frees crowd the bands of so small a supercell, which can make its energy far too high. In a supercell of 68 atoms that repeats every 11.5 Å, the calculation gave 5.32 eV for the vacancy, against bcc Ba (space group Im-3m). That is after 1.35 eV was taken off, by an estimate, for electrons or holes that crowd the bands. A lone vacancy's energy in this crystal may be very different, so nothing here counts as a value. A learned potential (PET-OMat) gave DFT its first guess. Four further starting structures for DFT had a new bond between two of the vacancy's anions. Those gave no clearly lower form.", "The remaining notes are on the crystal's structure and ground state.", "At its size, the gap in r²SCAN is typically 20 to 40% too narrow, by our tests, and can be under half the real one."]}, "run_times": {"this_property": ["The learned potential PET-OMat, relaxations of a supercell with a vacancy (67 atoms, 1 defect position): 2.4 min on 16 vCPUs (AMD EPYC).", "r²SCAN relaxation in a fixed cell, 11 runs (2×2×2 k-mesh): from 27 s (68 atoms, 8 steps) to 2.9 min (67 atoms, spin-polarised, 5 steps) on 16 vCPUs, summing to 16 min.", "r²SCAN single point, 14 runs (67 atoms): from 32 s (2×2×2 k-mesh, spin-polarised) to 2.6 min (4×4×4 k-mesh) on 16 vCPUs, summing to 18 min.", "r²SCAN single point (17 atoms, 32 k-points): 18 s on 4 vCPUs (Intel Xeon).", "Together these used 9.9 vCPU-hours.", "Its runs, timed or not, include those on the perfect crystal, but not any shared ones behind its element's energy."]}}